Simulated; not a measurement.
{"formula": "CaCuIn2", "space_group": "Cmcm", "property": "optical response and colour of a metal", "method": {"name": "r²SCAN", "program": "dft", "known_error": "In our tests on 21 metals, its reflectance near 633 nm missed the measured one by 4 percentage points in the median, but by 19 to 28 in copper, TiN and AuAl₂, and in an earlier test by 38 in VN."}, "notes": ["The spectrum is that of independent particles, without local fields or spin–orbit coupling. The free electrons' damping isn't calculated, but taken as 0.1 eV. The transitions between bands are smeared by 0.1 eV, and their lifetimes, which would smooth peaks and dips, are left out.", "A reflectance is a flat surface's at normal incidence, and the colour is that of its mirror reflection in daylight. They and ε are means over polarisations. The film is free-standing and has that mean ε, and the sunlight is AM1.5G. The sphere is far smaller than the wavelength, and a value for a range is a mean over photon energy. The dip is the lowest clear local minimum from 390 to 750 nm, and its place is only rough.", "r²SCAN puts the filled d bands of Cu too high, so any transitions from them begin too low, in a true metal by some tenths of an eV.", "The lowest plasmon is taken as the first energy at which ε₁ rises through zero with an ε₂ under 2, or under 5 if that zero is sharp. The strongest peak of energy loss can lie far higher. Over 8 eV ε₁ often grazes zero, so the plasmon can be many eV wide, and another zero could have counted. Its energy hasn't been tested against measurement."], "values": {"unscreened_plasma_energy_of_free_electrons_eV": 4.55, "least_unscreened_plasma_energy_over_polarisations_eV": 4.22, "polarisation_of_plasmon_and_onset": "along a", "lowest_plasmon_eV": 11.82, "interband_onset_eV": null, "reflectance_percent": {"450 nm": 59, "550 nm": 61, "633 nm": 56, "650 nm": 56}, "permittivity_at_633_nm": {"ε1": -0.25, "ε2": 21}, "dip_in_reflectance": {"wavelength_nm": 660, "reflectance_percent": 55}, "interband_ε2": {"0.5 eV": 40, "0.75 eV": 38, "1 eV": 31, "1.25 eV": 29, "1.5 eV": 27, "2 eV": 21, "3 eV": 15, "5 eV": 4.7}, "plasmonic_quality_−ε1/ε2_at_633_nm": 0.01, "colour_CIELAB": {"L*": 82, "a*": -3, "b*": 0, "C*": 3}, "sunlight_absorbed_by_an_opaque_piece_percent": 39, "daylight_through_a_10_nm_film_percent": 19, "width_of_hyperbolic_range_eV": 0.0, "absorption_of_a_small_sphere_in_water_um2_per_um3": {"400 to 700 nm": 14, "700 to 1350 nm": 5.5}, "mean_interband_ε2_from_800_to_2500_nm": 33}, "structure": {"cell": {"a": 4.419, "b": 10.781, "c": 7.427}, "sites": [["Ca", "4c", 0, 0.0667, 0.25], ["Cu", "4c", 0, 0.7841, 0.25], ["In", "8f", 0, 0.3556, 0.0516]], "relaxed_in": "r²SCAN", "starting_structure": "a measured one from the Crystallography Open Database"}, "ground_state": {"method": "r²SCAN", "program": "dft", "energy_above_hull_meV_per_atom": 39, "magnetic_order": "none"}, "notes_on_the_results": {"notes": ["The free electrons' plasma energy is 4.55 eV (5.1 along a, 4.3 along b and 4.2 along c). The plasmon is given for light polarised along a, where the crystal conducts best. That polarisation's ε₁ first rises through zero at 1.27 eV, but with an ε₂ of 14 that is too damped to count as a plasmon. The lowest zero that is sharp, or has little loss, is the plasmon at 11.82 eV.", "For light polarised along a, the ε₂ of the transitions between bands is already over 1 at 0.3 eV, the lowest energy that is looked at, so no onset is given. A clear window, in which it stays under 1 just above the plasmon, is looked for only where the plasmon lies under 5 eV.", "At 633 nm, by axis, ε is 10 + 19i along a, −11 + 25i along b and 0.41 + 20i along c. Depending on the polarisation, it reflects 48% along a, 67% along b and 53% along c, a contrast of 19 points.", "The absorption of a small sphere of it in water has no strong, clear peak between 0.5 and 5 eV, but rises to 113 μm² per μm³ by 5 eV. The sphere's plasmon needs ε₁ near −3.5 and a small ε₂.", "From 0.74 eV to 2.28 eV, ε₁ is negative for one polarisation and positive for another. But to count as hyperbolic it has to be larger in size than ε₂ in both, and no such range is 0.05 eV wide. Within that stretch it comes nearest at 2.00 eV, where ε is 10 + 21i along a, −11 + 24i along b and 0.90 + 21i along c."]}, "run_times": {"this_property": ["r²SCAN single point with independent-particle optics (8 atoms, 320 k-points, 61 empty bands): 18 min on 4 vCPUs (AMD EPYC)."]}}